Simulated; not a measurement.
{"formula": "Ca3SiO5", "space_group": "R3m", "property": "surface energy and band edges", "of": {"face": "(0 1 -1 2)", "terminations": ["O, with O at 0.16 Å and 2 O at 0.44 Å beneath it as cut", "O, with 2 O at 0.34 Å beneath it as cut"]}, "method": {"name": "r²SCAN on a slab, with HSE06 for the band edges that are marked so", "program": "dft", "known_error": "We haven't tested such a face's values against measurement."}, "notes": ["The cut parts a slightly buckled plane of atoms, and a face that ends in the whole plane can have very different values.", "The cut breaks 22.7 Ca–O (2.27 to 2.67 Å) bonds per nm², for the two new faces together.", "The slab's two sides differ, so its energy and stress are their means, and any pair of numbers is in the order of the terminations.", "The slab is bare and stoichiometric. A learned potential (PET-OMat) chose its cut and starting positions, from which r²SCAN relaxed it, with its middle held. A reconstruction may have been missed.", "The remaining notes are on the crystal's structure and ground state.", "The gap in r²SCAN is typically 20 to 30% too narrow, by our tests."], "caution": "Some of these results are doubtful; see the notes after them.", "structure": {"cell": {"a": 7.028, "c": 25.458}, "sites": [["Ca", "9b", 0.158, 0.842, 0], ["Ca", "9b", 0.1745, 0.8255, 0.5463], ["Ca", "9b", 0.1749, 0.8251, 0.7792], ["Si", "3a", 0, 0, 0.2274], ["Si", "3a", 0, 0, 0.4492], ["Si", "3a", 0, 0, 0.6608], ["O", "3a", 0, 0, 0.0657], ["O", "3a", 0, 0, 0.291], ["O", "3a", 0, 0, 0.3862], ["O", "3a", 0, 0, 0.5955], ["O", "3a", 0, 0, 0.8141], ["O", "3a", 0, 0, 0.9413], ["O", "9b", 0.1256, 0.8744, 0.6833], ["O", "9b", 0.2061, 0.7939, 0.8748], ["O", "9b", 0.2084, 0.7916, 0.1393]], "relaxed_in": "r²SCAN", "starting_structure": "a calculated one from the Materials Project", "slab": {"atoms": 81, "thickness_A": 16.5, "surface_cell": {"a": 7.03, "b": 9.41, "gamma": 90.0}}}, "values": {"mean_surface_energy_J_per_m2": 1.17, "ionisation_energy_eV": null, "electron_affinity_eV": null, "mean_tensile_surface_stress_averaged_over_directions_N_per_m": 1.3, "outer_atoms_move_out_from_slab_middle_A": [{"O": -0.74}, {"O": -0.14}]}, "ground_state": {"method": "r²SCAN", "program": "dft", "energy_above_hull_meV_per_atom": 60, "magnetic_order": "none"}, "notes_on_the_results": {"notes": ["Once relaxed, the slab seems to have an electric field inside, which tilts its levels from one face to the other. So its levels are unreliable, and aren't given as values.", "Relaxing moves O atoms by up to 1.4 Å, so the values are of a face that has rearranged, and may no longer end as it was cut.", "The remaining notes are on the crystal's structure and ground state.", "Another structure of this formula, one from the Materials Project in space group P-1, lies 44 meV per atom below the crystal."]}, "run_times": {"this_property": ["The learned potential PET-OMat, first guess at the structure, which DFT may not use (27 atoms): 12 s on 4 vCPUs (AMD EPYC).", "The learned potential PET-OMat, screening and relaxations of candidate slabs, 4 runs (at most 128 atoms): from 2.1 min (1 face) to 13 min (12 faces) on 16 vCPUs, summing to 28 min.", "r²SCAN single point, 18 runs: from 16 s (54 atoms, 18 k-points) to 30 min (135 atoms, 40 k-points, cell with vacuum) on 16 vCPUs (AMD EPYC), summing to 1.7 h.", "r²SCAN single point, 3 runs (162 atoms, cell with vacuum): from 18 min (40 k-points) to 26 min (24 k-points) on 32 vCPUs (AMD EPYC), summing to 63 min.", "r²SCAN single point, 3 runs: from 31 s (27 atoms, 36 k-points) to 69 s (54 atoms, 4 k-points, cell with vacuum) on 4 vCPUs (AMD EPYC), summing to 2.4 min.", "r²SCAN relaxation in a fixed cell, 3 runs (cell with vacuum): from 2.8 min (54 atoms, 6 k-points, 9 steps) to 12 min (108 atoms, 4 k-points, 11 steps) on 16 vCPUs (AMD EPYC), summing to 26 min.", "r²SCAN single point with band energies (81 atoms, 9 k-points, bands at 14 k-points, cell with vacuum): 3.5 min on 16 vCPUs (AMD EPYC).", "r²SCAN single point with band energies, 2 runs (27 atoms, bands at 1 k-point): 13 s (16 k-points) and 15 s (25 k-points) on 4 vCPUs (AMD EPYC).", "HSE06 single point, 2 runs: 37 s (27 atoms, 16 k-points) and 16 min (54 atoms, 4 k-points, cell with vacuum) on 16 vCPUs.", "Together these used 80 vCPU-hours.", "These runs were for 5 cuts of its faces together."]}}